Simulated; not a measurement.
{"formula": "YScO3", "space_group": "Pnma", "property": "quasiparticle band gap", "method": {"name": "G₀W₀ from r²SCAN, without phonons or spin–orbit coupling, but for the values that name the coupling", "program": "dft", "known_error": "In our tests on 11 crystals to which it gave over 7 eV, G₀W₀ from r²SCAN missed the measured band gap by 0.45 eV on average and by up to 0.9, and was too wide in all five oxides and too narrow in three of four fluorides."}, "notes": ["For the gap with spin–orbit coupling, each band edge is moved as the coupling moves it in r²SCAN.", "Excitons absorb light below this gap: by some tens of meV in a covalent semiconductor, by up to several tenths of an eV in an oxide, and by 1 to 4 eV where molecular ions or separate groups, such as NO₂⁻ or VO₄³⁻, hold them.", "The DFT code gives the quasiparticle levels, and our own scripts extrapolate them in plane waves and k-points and interpolate them onto a denser mesh of k-points.", "Coordinates of k are in the reciprocal axes of the conventional cell."], "caution": "Some of these results are doubtful; see the notes after them.", "structure": {"cell": {"a": 5.712, "b": 7.911, "c": 5.421}, "sites": [["Y", "4c", 0.0631, 0.25, 0.4803], ["Sc", "4a", 0, 0, 0], ["O", "4c", 0.4433, 0.25, 0.6292], ["O", "8d", 0.1939, 0.5677, 0.691]], "relaxed_in": "r²SCAN", "starting_structure": "a calculated one from the Materials Project"}, "values": {"band_gap_eV": 7.12, "gap_type": "indirect, but nearly direct", "valence_top_at": "Γ", "conduction_bottom_at": "zone-boundary point k = (0.5, 0, 0.5)", "least_direct_gap_eV": 7.16, "least_direct_gap_at": "Γ", "numerical_error_eV": 0.07, "quasiparticle_weight_at_valence_top": 0.77, "quasiparticle_weight_at_conduction_bottom": 0.8, "gap_between_the_same_states_in_r²SCAN_eV": 5.16, "gap_between_the_same_states_with_bare_exchange_eV": 16.4, "band_gap_with_spin_orbit_eV": 7.12, "least_direct_gap_with_spin_orbit_eV": 7.15}, "measured": ["Measured on YScO3 (phase not stated): band gap 5.8 eV (film, co-sputtered on Ge)."], "ground_state": {"method": "r²SCAN", "program": "dft", "energy_above_hull_meV_per_atom": 15, "band_gap_eV": 5.06, "magnetic_order": "none"}, "notes_on_the_results": {"notes": ["Other k-points, in another valley or along a flat band, lie so near an edge in energy that whether the gap is direct is too close to tell. Taken at face value, the conduction band is 0.04 eV higher at Γ than at the zone-boundary point k = (0.5, 0, 0.5).", "In r²SCAN the conduction-band bottom is at Γ, where G₀W₀'s band is too near its own bottom to tell which is lower.", "In r²SCAN, G₀W₀'s two edge states lie 0.10 eV farther apart than r²SCAN's own band edges.", "On 32 k-points, with the screening and the empty bands cut off at 100 eV, G₀W₀'s gap is an unconverged 6.85 eV. Extrapolating the mesh, from 16 and 32 points, changes that by 0.00 eV. Extrapolating the basis, by runs with harder PAW files and cutoffs of up to 260 eV on a coarser mesh, and by a remainder that is fitted to higher cutoffs in small cells, changes it by +0.27 eV. The numerical error is about ±0.07 eV, mostly from the basis.", "Spin–orbit coupling changes r²SCAN's gap by under 0.02 eV."]}, "run_times": {"this_property": ["G₀W₀@r²SCAN quasiparticle energies with their ground state, 4 runs (20 atoms): from 8 s (2 k-points, 636 bands, 100 eV screening cutoff) to 63 s (16 k-points, 636 bands, 100 eV screening cutoff) on 4 vCPUs (AMD EPYC), summing to 1.9 min.", "G₀W₀@r²SCAN quasiparticle energies with their ground state, 2 runs (20 atoms): 41 s (2 k-points, 2,412 bands, 260 eV screening cutoff) and 62 s (32 k-points, 636 bands, 100 eV screening cutoff) on 16 vCPUs (Intel Xeon).", "r²SCAN single point with band energies (20 atoms, 36 k-points, bands at 6 k-points): 10 s on 4 vCPUs (Intel Xeon Platinum 8488C).", "r²SCAN+SOC single point with band energies (20 atoms, 36 k-points, with a search for the band edges over many further k-points): 3 s on one H100 GPU.", "Together these used 36 vCPU-minutes and 3 s of an H100."]}}